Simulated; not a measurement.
{"formula": "Rb2LiVI6", "space_group": "C2/m", "property": "relaxed structure and formation energy", "method": {"name": "r²SCAN+U+rVV10 (U = 1 eV on V)", "program": "our DFT code", "known_error": "On oxides and halides with a U in our tests, it missed measured formation enthalpies by 0.03 eV per atom and volumes by 2% on average. Its competing phases and elements may have used any of our builds. Put on one zero, their energies agreed within 0.13 meV per atom in nine of ten, but about one magnetic run in fifty ended in another state."}, "notes": ["A learned potential took the relaxation's first steps, and DFT finished it. No distortion of lower symmetry was looked for, except any that an order of spins or orbitals brings, so the crystal may be unstable against one.", "The values with spin–orbit coupling rest on a further run, with no atom moved and the spins started along c. All the others leave it out. In our tests on six compounds, our DFT code and VASP differed by 0.01 eV per atom on average in the coupling's effect on the formation energy.", "The hull is built from a list of measured and predicted phases of these elements, in the same method. Most of those were relaxed by a learned potential and then loosely by DFT, which in a few left the potential's cell as it was.", "The energies of the metals with a U, and of O₂, F₂ and Cl₂, each have a shift that is fitted to measured formation enthalpies.", "A label such as I1 counts that element's sites, in the structure's order.", "The formation energy is relative to bcc Rb, bcc Li, V's fitted energy and solid I₂.", "Our list of phases has no other structure of this formula, so none was compared.", "Its gap is called direct or indirect in the zone of the magnetic cell, which is twice as large as the crystal's primitive cell and folds its bands.", "In our tests on five chlorides and bromides, the gap in r²SCAN with a U was up to 1.5 eV too narrow.", "With spin–orbit coupling a gap in r²SCAN+U+rVV10 is usually too narrow, so it needn't be nearer the real one than the gap without.", "r²SCAN+U+rVV10 can choose the wrong magnetic order, or give one to a crystal that really has none."], "caution": "Some of these results are doubtful; see the notes after them.", "values": {"formation_energy_eV_per_atom": -1.169, "energy_above_hull_meV_per_atom": 36, "band_gap_eV": 0.83, "gap_is_direct": true, "least_direct_gap_eV": 0.83, "density_g_per_cm3": 4.47, "volume_Å3_per_atom": 36.79, "magnetic_order": "antiferromagnetic", "kind_of_order_is_decided_in_this_method": false, "net_moment_μB_per_formula_unit": 0.0, "formation_energy_with_spin_orbit_eV_per_atom": -1.155, "band_gap_with_spin_orbit_eV": 0.7, "dimensions_of_bonding": 3, "is_polar": false, "nearest_neighbours_Å": {"V–I": 2.79, "Li–I": 2.88, "Rb–I": 3.59}, "neighbours": {"Rb": "11 I at 3.59 to 4.34 Å [1 more I at 4.67 Å]", "Li": "6 I (2 at 2.88 and 4 at 3.02 Å) [LiI₆ octahedron, angles 85 to 95°]", "V": "6 I at 2.79 Å [VI₆ octahedron]", "I1": "1 V at 2.79 Å, 1 Li at 2.88 Å and 3 Rb (1 at 3.59 and 2 at 4.04 Å)", "I2": "1 V at 2.79 Å, 1 Li at 3.02 Å and 4 Rb (2 at 3.73 to 3.74 and 2 at 4.24 to 4.34 Å)"}, "lowest_mixture_of_other_formulas": [{"formula": "Rb2LiI3", "space_group": "Pnma", "share_of_atoms": 0.45, "formation_energy_eV_per_atom": -1.609, "structure_is_from": "Alexandria"}, {"formula": "VI2", "space_group": "P-3m1", "share_of_atoms": 0.3, "formation_energy_eV_per_atom": -0.774, "structure_is_from": "the Materials Project"}, {"formula": "RbI3", "space_group": "Pnma", "share_of_atoms": 0.2, "formation_energy_eV_per_atom": -0.905, "structure_is_from": "the Materials Project"}, {"formula": "LiI", "space_group": "Fm-3m", "share_of_atoms": 0.05, "formation_energy_eV_per_atom": -1.365, "structure_is_from": "the Materials Project"}], "energy_above_that_mixture_meV_per_atom": 36}, "structure": {"cell": {"a": 13.736, "b": 8.005, "c": 8.257, "beta": 125.86}, "sites": [["Rb", "4i", 0.2514, 0, 0.7513], ["Li", "2a", 0, 0, 0], ["V", "2d", 0, 0.5, 0.5], ["I", "4i", 0.255, 0, 0.1895], ["I", "8j", 0.0357, 0.2553, 0.2994]], "relaxed_in": "r²SCAN+U+rVV10 (U = 1 eV on V)", "before_relaxation": {"source": "a calculated one from the Alexandria database", "space_group": "C2/m", "cell": {"a": 14.001, "b": 8.162, "c": 8.332, "beta": 126}, "sites": [["Rb", "4i", 0.2507, 0, 0.7484], ["Li", "2a", 0, 0, 0], ["V", "2d", 0, 0.5, 0.5], ["I", "4i", 0.2574, 0, 0.1964], ["I", "8j", 0.0327, 0.259, 0.2973]]}}, "notes_on_the_results": {"notes": ["Through its 6 I, Li shares corners with 6 V. Through its 6 I, V shares corners with 6 Li. That count leaves out Rb.", "The magnetic order is undecided, since the lowest states are too close to rank with confidence. The spins lie 7.9 Å or more apart and hardly couple, so they would be paramagnetic at all but the lowest temperatures.", "Occupations of the d shells' natural orbitals, out of 1 for each spin, with U = 1 eV on V: V, majority 1.00 × 2, 0.37, 0.35, 0.15 and minority 0.24, 0.23, 0.08, 0.06, 0.05.", "The electrons with a U may settle in several states, and this is the lowest that a search found in this cell.", "Its band edges weren't searched for again with spin–orbit coupling, so its gap with that may be too wide."]}, "run_times": {"relaxation_and_ground_state": ["The learned potential PET-OMat, first guess at the structure, which DFT may not use (10 atoms): 9 s on 4 vCPUs (AMD EPYC).", "Our DFT code, r²SCAN+U+rVV10 single point, 5 runs: from 20 s (10 atoms, 3×3×3 k-mesh, spin-polarised) to 49 s (10 atoms, 60 k-points, light settings) on 4 vCPUs (Intel Xeon), summing to 2.6 min.", "Our DFT code, r²SCAN+U+rVV10 single point, 9 runs (spin-polarised): from 9 s (10 atoms, 60 k-points, light settings) to 21 s (20 atoms, 30 k-points, light settings) on 16 vCPUs (AMD EPYC), summing to 2.1 min.", "Our DFT code, r²SCAN+U+rVV10 search for the lowest filling of the orbitals, 2 runs (spin-polarised, light settings): 49 s (20 atoms, 4 k-points) and 3.2 min (10 atoms, 2×2×2 k-mesh) on 4 vCPUs (Intel Xeon).", "Our DFT code, r²SCAN+U+rVV10 relaxation, 4 runs (spin-polarised): from 19 s (10 atoms, 60 k-points, 5 steps) to 31 s (10 atoms, 120 k-points, 2 steps) on 16 vCPUs (AMD EPYC), summing to 1.7 min.", "Our DFT code, r²SCAN+U+rVV10 single point with band energies, 3 runs (20 atoms, spin-polarised): from 21 s (18 k-points, bands at 11 k-points) to 52 s (60 k-points, bands at 77 k-points) on 16 vCPUs (AMD EPYC), summing to 97 s.", "Our DFT code, r²SCAN+U+rVV10+SOC single point with band energies (20 atoms, 18 k-points, bands at 11 k-points): 73 s on 16 vCPUs (Intel Xeon).", "Together these used 2.2 vCPU-hours."]}}